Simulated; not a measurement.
{"material": "amorphous SiO₂/largely crystalline HfO₂ with an oxide layer of 50% Ge and 50% Tl", "family": "dipole layers between amorphous silica and largely crystalline hafnia", "design": {"dopant": "Tl", "codopant": "Ge", "share": 50}, "added_cations_1e14_per_cm2": {"Ge": 3.63, "Tl": 3.63}, "method": "Learned potentials made this structure. NEP89 quenched the two films, and PET-MAD relaxed them, and then, with every mass set to 25 u, melted the middle of the stack at 5000 K, held it at 3200 K for 4.5 ps, cooled it to 1400 K in 9 ps and then to 100 K, and relaxed it. r²SCAN at 500 eV (PAW, Γ point, dipole correction) then relaxed it for up to 12 steps, towards 0.12 eV/Å. Atoms tagged 0 stayed where the potentials put them, and those tagged 2 moved as one body. The undoped stacks' and crystalline oxides' values were calculated beforehand in the DFT code, with the same PAW files. A threshold shift is the vacuum step of a blank, which is the same stack with a layer of HfO₂, less this stack's.", "check_against_measurements": "This method missed its check: for six elements, differences between mean shifts were 0.32 V off, where 0.25 was allowed and predicting no change gives 0.44. That supports a large change's direction, and not its size. The other quantities are unchecked. No measured shift was compared for Ge. No measured shift was compared for Tl.", "limits": "There is no silicon channel, gate metal or fixed charge, and the layer was put at the interface by hand. The potentials have no explicit long-range electrostatics. PET-MAD's energies favour large dipoles more than r²SCAN's do, so it probably exaggerates differences between layers. The slab's free faces can set its gap. The melt's height is fixed by an assumed volume for each oxide, which the added thickness mostly repeats.", "note": "This is one small glass. Its step scatters from glass to glass by 0.6 to 1.2 V, depending on the layer, so only the mean of many is a prediction. A state's shares are as the DFT code divides it among the atoms, and another division would give other shares.", "zero_of_the_shifts": "The blank only adds HfO₂ to HfO₂, which should shift nothing, yet its vacuum step lies 0.26 ± 0.05 V from that of the stack with no layer, for an unknown cause. So the zero of these shifts is unsure by about that much, and those from the blank were mostly more negative than the measured ones.", "threshold_shift_of_all_cells_V": {"mean": -0.809, "standard_error": 0.084, "cells": 128, "mean_from_the_stack_with_no_layer": -0.544}, "r2SCAN": {"vacuum_step_hafnia_less_silica_eV": -0.12, "slab_gap_eV": 3.597, "highest_filled_state_shares": {"O": 0.83, "Si": 0.0, "Hf": 0.05, "Ge": 0.0, "Tl": 0.12}, "lowest_empty_state_shares": {"O": 0.5, "Si": 0.04, "Hf": 0.08, "Ge": 0.27, "Tl": 0.12}, "threshold_shift_V": -1.469, "largest_force_left_eV_per_angstrom": 0.341, "dopants": {"Ge": {"effective_coordination_number": 4.43, "oxygen_bond_angstrom": 1.788, "share_of_its_oxygens_on_Si": 0.19, "share_of_its_oxygens_on_Hf": 0.69}, "Tl": {"effective_coordination_number": 3.57, "oxygen_bond_angstrom": 2.584, "share_of_its_oxygens_on_Si": 0.2, "share_of_its_oxygens_on_Hf": 0.73}}, "Si_O_Si_bridges": 46, "oxygens_on_one_Si": 4, "O_O_bonds": 0}, "structure_from_the_learned_potentials": {"cell_angstrom": [10.5, 10.5, 29.0], "elements": "O Si O O Si O O O O O O O Si Si O O Si Si O O Si O O O O O O Si Si O Si Si O Si Si Si O Si O O O Si Si O O O O O Si Si O O Si Si O O O O O O Si O O O O Si O O O O Si O O O O Hf O O Hf O O O O O O O Hf O O O O O O Hf O O O O Hf O O O Hf Hf O O Hf Hf O O O O O O O O Hf O Hf O Hf Hf O Hf O Hf O Hf O Hf Hf O Hf O O Hf O Hf Hf O O Hf O Hf Ge O Tl O Ge Tl Tl O O O Ge O O O Ge O Tl O", "tags": "111010100010011100000100100111111011000101011111000100100001010010110010122222112211112221212122112212111122211111121222122221212111212122211211111111111111111111", "positions_angstrom": [[2.378, 5.152, 10.202], [1.481, 7.401, 11.668], [8.65, 1.995, 12.307], [10.174, 3.996, 5.345], [5.254, 1.658, 11.676], [6.128, 1.006, 5.823], [5.338, 1.536, 10.066], [4.032, 7.667, 8.447], [0.287, 7.834, 7.661], [8.171, 8.088, 8.011], [4.114, 9.507, 13.616], [9.475, 1.37, 5.737], [5.433, 10.312, 6.718], [3.362, 3.982, 9.609], [9.669, 8.532, 10.01], [8.715, 9.956, 11.991], [9.619, 8.668, 8.411], [2.504, 10.096, 6.979], [2.319, 4.42, 5.724], [2.261, 8.677, 6.177], [0.765, 8.012, 6.117], [6.82, 7.053, 10.031], [1.303, 0.606, 6.606], [10.314, 9.224, 5.506], [8.307, 7.424, 12.105], [5.412, 8.695, 6.4], [7.575, 3.194, 5.647], [2.948, 3.146, 12.996], [4.149, 8.519, 12.305], [4.806, 4.407, 10.302], [6.81, 6.989, 11.632], [7.87, 0.768, 11.614], [10.372, 4.182, 9.964], [4.936, 7.294, 7.142], [5.304, 4.391, 11.832], [1.09, 4.624, 10.998], [6.409, 2.52, 7.95], [6.594, 1.3, 9.011], [6.242, 6.45, 7.59], [2.713, 2.585, 9.884], [8.523, 5.543, 8.569], [9.378, 8.556, 11.601], [10.264, 0.127, 6.39], [7.877, 1.052, 9.981], [4.004, 4.407, 12.84], [1.553, 3.544, 12.173], [5.855, 3.874, 16.319], [2.884, 7.496, 12.504], [9.132, 2.937, 6.054], [0.816, 5.0, 5.978], [6.099, 10.469, 8.2], [1.873, 7.838, 10.146], [6.217, 2.586, 6.324], [9.75, 4.507, 8.443], [2.629, 2.907, 14.568], [9.269, 3.171, 7.658], [0.504, 5.069, 7.576], [4.152, 6.164, 6.266], [0.719, 6.55, 5.413], [3.951, 9.168, 10.801], [3.755, 4.588, 6.497], [8.148, 1.391, 15.238], [2.544, 9.824, 8.571], [3.454, 4.271, 8.06], [0.343, 8.414, 12.286], [7.463, 6.754, 8.582], [6.056, 3.001, 12.126], [6.339, 0.514, 12.167], [3.888, 0.28, 6.577], [4.923, 3.544, 5.998], [3.144, 8.589, 9.47], [9.679, 10.195, 7.853], [6.636, 0.603, 19.83], [2.784, 2.393, 21.635], [0.058, 2.384, 21.829], [4.188, 7.634, 22.125], [2.816, 0.636, 23.586], [8.068, 0.636, 23.586], [7.645, 3.081, 16.388], [6.395, 9.342, 17.936], [0.052, 5.881, 21.834], [8.062, 4.135, 23.6], [8.621, 4.546, 17.398], [6.17, 6.016, 17.839], [3.795, 4.149, 19.99], [9.22, 4.198, 19.843], [9.435, 4.131, 22.125], [2.812, 4.133, 23.595], [0.377, 0.63, 23.644], [6.653, 7.597, 19.718], [2.775, 5.879, 21.638], [6.428, 5.507, 12.14], [8.025, 5.879, 21.639], [7.788, 5.916, 19.161], [8.034, 2.395, 21.639], [0.058, 9.379, 21.826], [9.218, 0.642, 19.981], [3.953, 7.699, 19.979], [1.525, 2.384, 23.217], [8.064, 7.632, 23.59], [0.528, 5.8, 18.269], [5.623, 7.639, 23.655], [5.103, 7.701, 18.304], [0.048, 0.54, 18.213], [4.781, 7.907, 15.998], [6.616, 4.015, 19.384], [4.188, 4.135, 22.124], [6.776, 2.387, 23.222], [5.304, 9.384, 21.833], [0.201, 2.016, 14.16], [1.254, 1.273, 16.726], [9.477, 2.333, 18.03], [9.2, 7.714, 20.038], [1.351, 3.703, 19.118], [4.984, 0.401, 16.008], [0.373, 7.632, 23.65], [5.032, 4.299, 18.148], [5.628, 0.635, 23.647], [9.44, 7.63, 22.122], [5.621, 4.135, 23.653], [7.745, 9.375, 19.527], [4.194, 0.637, 22.121], [2.812, 7.632, 23.592], [6.772, 5.884, 23.225], [5.309, 2.388, 21.832], [7.896, 2.295, 19.522], [5.301, 5.887, 21.838], [2.541, 9.324, 19.52], [2.782, 9.383, 21.636], [2.294, 5.728, 19.501], [10.345, 7.736, 18.42], [8.458, 3.864, 14.572], [1.524, 9.38, 23.217], [1.447, 7.564, 19.795], [8.034, 9.382, 21.637], [2.765, 2.315, 19.569], [0.37, 4.131, 23.651], [9.445, 0.632, 22.119], [6.774, 9.384, 23.219], [3.975, 0.601, 19.98], [9.124, 9.585, 17.962], [1.52, 5.879, 23.221], [1.125, 9.26, 17.97], [5.235, 0.567, 18.23], [1.186, 2.527, 15.54], [3.873, 9.434, 18.046], [6.345, 6.035, 15.112], [3.767, 1.817, 12.369], [10.274, 4.077, 18.172], [1.114, 1.116, 10.521], [7.879, 9.379, 15.776], [4.116, 2.384, 18.065], [6.886, 1.811, 17.748], [0.67, 5.996, 11.791], [4.552, 9.44, 15.315], [8.653, 6.994, 17.679], [3.644, 5.887, 18.05], [5.641, 7.892, 12.303], [8.993, 2.296, 13.989], [1.465, 0.715, 19.608], [9.857, 5.852, 15.258], [0.559, 3.928, 16.398]]}, "structure_after_r2SCAN": {"cell_angstrom": [10.5, 10.5, 29.0], "elements": "O Si O O Si O O O O O O O Si Si O O Si Si O O Si O O O O O O Si Si O Si Si O Si Si Si O Si O O O Si Si O O O O O Si Si O O Si Si O O O O O O Si O O O O Si O O O O Si O O O O Hf O O Hf O O O O O O O Hf O O O O O O Hf O O O O Hf O O O Hf Hf O O Hf Hf O O O O O O O O Hf O Hf O Hf Hf O Hf O Hf O Hf O Hf Hf O Hf O O Hf O Hf Hf O O Hf O Hf Ge O Tl O Ge Tl Tl O O O Ge O O O Ge O Tl O", "tags": "111010100010011100000100100111111011000101011111000100100001010010110010122222112211112221212122112212111122211111121222122221212111212122211211111111111111111111", "positions_angstrom": [[2.417, 5.083, 10.191], [1.522, 7.343, 11.627], [9.006, 2.102, 11.989], [10.174, 3.996, 5.345], [5.437, 1.741, 11.728], [6.128, 1.006, 5.823], [5.429, 1.547, 10.124], [4.032, 7.667, 8.447], [0.287, 7.834, 7.661], [8.171, 8.088, 8.011], [3.849, 9.598, 13.528], [9.475, 1.37, 5.737], [5.433, 10.312, 6.718], [3.471, 3.976, 9.606], [9.708, 8.521, 9.996], [8.915, 10.066, 11.934], [9.619, 8.668, 8.411], [2.504, 10.096, 6.979], [2.319, 4.42, 5.724], [2.261, 8.677, 6.177], [0.765, 8.012, 6.117], [6.826, 7.122, 10.016], [1.303, 0.606, 6.606], [10.314, 9.224, 5.506], [8.298, 7.562, 12.087], [5.412, 8.695, 6.4], [7.575, 3.194, 5.647], [3.055, 3.178, 12.886], [4.089, 8.58, 12.298], [4.925, 4.48, 10.211], [6.793, 7.137, 11.62], [8.084, 0.871, 11.497], [10.388, 4.166, 9.94], [4.936, 7.294, 7.142], [5.368, 4.498, 11.765], [1.116, 4.568, 10.964], [6.409, 2.52, 7.95], [6.594, 1.3, 9.011], [6.242, 6.45, 7.59], [2.926, 2.543, 9.917], [8.523, 5.543, 8.569], [9.445, 8.605, 11.581], [10.264, 0.127, 6.39], [7.948, 1.045, 9.867], [4.004, 4.482, 12.656], [1.586, 3.46, 12.112], [5.764, 4.239, 15.659], [2.928, 7.426, 12.437], [9.132, 2.937, 6.054], [0.816, 5.0, 5.978], [6.099, 10.469, 8.2], [1.874, 7.763, 10.092], [6.217, 2.586, 6.324], [9.75, 4.507, 8.443], [2.77, 3.024, 14.458], [9.269, 3.171, 7.658], [0.504, 5.069, 7.576], [4.152, 6.164, 6.266], [0.719, 6.55, 5.413], [3.881, 9.197, 10.774], [3.755, 4.588, 6.497], [8.081, 1.713, 14.682], [2.544, 9.824, 8.571], [3.454, 4.271, 8.06], [0.399, 8.368, 12.254], [7.463, 6.754, 8.582], [6.172, 3.142, 12.103], [6.601, 0.673, 12.182], [3.888, 0.28, 6.577], [4.923, 3.544, 5.998], [3.126, 8.573, 9.456], [9.679, 10.195, 7.853], [6.597, 0.938, 19.172], [2.707, 2.641, 20.969], [-0.018, 2.633, 21.163], [4.112, 7.883, 21.459], [2.74, 0.884, 22.92], [7.991, 0.885, 22.92], [7.526, 3.466, 15.676], [6.262, 9.608, 17.421], [-0.025, 6.13, 21.168], [7.985, 4.384, 22.934], [8.507, 4.736, 16.873], [6.146, 6.232, 17.314], [3.693, 4.352, 19.321], [9.153, 4.459, 19.253], [9.358, 4.38, 21.459], [2.735, 4.382, 22.929], [0.301, 0.878, 22.978], [6.614, 7.836, 19.134], [2.699, 6.127, 20.972], [6.412, 5.66, 12.122], [7.949, 6.128, 20.973], [7.748, 6.159, 18.622], [7.958, 2.644, 20.973], [-0.018, 9.628, 21.16], [9.122, 0.893, 19.366], [3.911, 8.098, 19.297], [1.449, 2.632, 22.551], [7.988, 7.881, 22.924], [0.414, 6.054, 17.676], [5.547, 7.888, 22.989], [5.1, 7.902, 17.696], [-0.046, 0.776, 17.798], [4.985, 8.026, 15.539], [6.533, 4.278, 18.846], [4.111, 4.384, 21.458], [6.7, 2.636, 22.556], [5.228, 9.632, 21.167], [0.33, 1.852, 14.243], [1.609, 1.806, 16.861], [9.521, 2.573, 17.463], [9.144, 7.945, 19.378], [1.248, 4.008, 18.632], [5.194, 0.61, 15.454], [0.297, 7.881, 22.984], [4.967, 4.558, 17.55], [5.551, 0.884, 22.981], [9.363, 7.879, 21.456], [5.544, 4.384, 22.988], [7.657, 9.638, 18.91], [4.117, 0.886, 21.455], [2.736, 7.881, 22.926], [6.695, 6.133, 22.559], [5.232, 2.636, 21.166], [7.833, 2.625, 18.868], [5.225, 6.136, 21.172], [2.478, 9.577, 18.82], [2.706, 9.631, 20.97], [2.192, 5.945, 18.878], [10.252, 8.008, 17.743], [8.852, 4.099, 14.069], [1.448, 9.628, 22.551], [1.397, 7.835, 19.086], [7.958, 9.631, 20.972], [2.628, 2.506, 18.822], [0.294, 4.38, 22.985], [9.368, 0.88, 21.454], [6.698, 9.633, 22.553], [3.892, 0.776, 19.201], [9.035, 9.842, 17.378], [1.444, 6.128, 22.555], [1.032, 9.573, 17.298], [5.26, 0.931, 17.564], [1.341, 2.721, 15.408], [3.699, 9.673, 17.045], [6.93, 6.61, 14.966], [3.936, 1.853, 12.381], [10.201, 4.332, 17.62], [1.401, 0.997, 10.596], [7.714, 9.819, 15.075], [4.109, 2.672, 17.42], [6.855, 2.197, 17.093], [0.714, 5.934, 11.773], [4.371, 9.615, 15.255], [8.565, 7.224, 17.042], [3.581, 6.137, 17.465], [5.639, 8.078, 12.258], [9.287, 2.462, 13.68], [1.352, 0.854, 19.211], [10.21, 6.119, 14.661], [0.595, 4.19, 15.946]]}, "run_times": ["melt and quench of 2 cells with the learned potential PET-MAD, 64 runs (162 atoms): 2,270 to 5,699 s each on 4 vCPUs (AMD EPYC, Intel Xeon).", "r²SCAN relaxation, 128 runs (162 atoms): 89 to 699 s each on 16 vCPUs (AMD EPYC, Intel Xeon).", "HSE06 single point, 4 runs (162 atoms): 408 to 1,136 s each on 16 vCPUs (AMD EPYC, Intel Xeon)."]}